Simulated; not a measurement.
{"formula": "PbTiO3", "space_group": "P4mm", "property": "relaxed structure and ground state", "method": {"name": "r²SCAN", "program": "VASP 6.6.1", "in_general": "The crystal is relaxed with density functional theory in VASP, a plane-wave PAW code, using r²SCAN, a meta-GGA functional, with spin. DFT starts from a learned potential's guess (PET-MAD or PET-OMat) where that lies near the starting structure, and from the starting structure too where the guess goes far. A few collinear magnetic orders are tried wherever a moment survives, and the relaxation keeps the starting symmetry unless such an order lowers it. All this is at 0 K, for perfectly ordered crystals, without zero-point energy, spin–orbit coupling, a Hubbard U or long-range dispersion forces. VASP gives the energies, forces and stresses, and our own optimiser moves the atoms and the cell, with the stress corrected for the finite cutoff.", "caveats": ["Spin–orbit coupling, which is left out, may narrow this gap. In our tests on 186 insulators with lead, pooled over methods from PBE and r²SCAN to hybrids and G₀W₀, it took 0.3 eV off the gap in the median, and up to 1.4."]}, "values": {"volume_Å3_per_atom": 13.24, "density_g_per_cm3": 7.6, "formation_energy_eV_per_atom": -2.554, "cohesive_energy_eV_per_atom": 5.73, "band_gap_eV": 2.16, "least_direct_gap_eV": 3.16, "magnetic_order": "none"}, "structure": {"cell": {"a": 3.843, "c": 4.482}, "sites": [["Pb", "1a", 0, 0, 0], ["Ti", "1b", 0.5, 0.5, 0.4522], ["O", "1b", 0.5, 0.5, 0.8406], ["O", "2c", 0.5, 0, 0.3501]], "relaxed_in": "r²SCAN", "starting_structure": "a measured one from the Crystallography Open Database", "before_relaxation": {"space_group": "P4mm", "cell": {"a": 3.899, "c": 4.15}, "sites": [["Pb", "1a", 0, 0, 0], ["Ti", "1b", 0.5, 0.5, 0.4618], ["O", "1b", 0.5, 0.5, 0.887], ["O", "2c", 0.5, 0, 0.385]]}}, "measured": ["Measured at 298 K: a = 3.899 Å and c = 4.150 Å (Yoshiasa et al., Acta Crystallographica B, 2016; COD 2107521). The relaxed volume is 4.9% larger. In the measured cell, the relaxed fractional coordinates put every atom within 0.11 Å of its measured place."], "notes_on_the_results": {"notes": ["Relaxed PbTiO₃: space group P4mm, 5 atoms in the primitive cell, 13.24 Å³ per atom, 7.60 g/cm³", "Neighbours: Pb has 8 O (4 at 2.48 and 4 at 2.81 Å). Ti has 5 O (1 at 1.74 and 4 at 1.98 Å) [TiO₅ square pyramid]. O1 has 1 Ti at 1.74 Å and 4 Pb at 2.81 Å. O2 has 2 Ti at 1.98 Å (153° apart) and 2 Pb at 2.48 Å. The shortest Pb–Ti distance is 3.39 Å, Pb–Pb 3.84 Å and Ti–Ti 3.84 Å.", "Formation energy: −2.554 eV per atom, from fcc Pb (space group Fm-3m), ω-Ti (space group P6/mmm, lower in r²SCAN than its usual form) and O₂ molecules.", "Magnetism: no moments survive from a start with parallel spins.", "Band gap (r²SCAN): 2.16 eV, indirect, from X to Z. The least direct gap is 3.16 eV, at a point near k = (0.05, 0.05, 0.5). Spin–orbit coupling, which is left out, may narrow this gap. In our tests on 186 insulators with lead, pooled over methods from PBE and r²SCAN to hybrids and G₀W₀, it took 0.3 eV off the gap in the median, and up to 1.4. Here k is in the reciprocal axes of the conventional cell."]}, "run_times": {"this_calculation": ["VASP, r²SCAN single point (5 atoms, 5×5×5 k-mesh, spin-polarised, light settings): 55 s on 4 vCPUs (AMD EPYC).", "The learned potential PET-OMat, finite-difference Hessian to precondition DFT's relaxation, 3 runs (5 atoms): 8 to 9 s each on 4 vCPUs (AMD EPYC), summing to 25 s.", "VASP, r²SCAN relaxation, 3 runs (5 atoms, 3 steps): from 79 s (5×5×5 k-mesh) to 1.9 min (288 k-points) on 4 vCPUs (Intel Xeon), summing to 4.5 min.", "VASP, r²SCAN single point with band energies (5 atoms, 150 k-points, bands at 117 k-points): 1.8 min on 4 vCPUs (Intel Xeon).", "Together these used 31 vCPU-minutes."]}}